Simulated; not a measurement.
{"property": "core-level binding energies and their shifts (XPS)", "surface": "hydroxylated monoclinic ZrO₂(-111), with 4.5 bridging OH per nm²", "species": "HF (hydrogen fluoride), after a reaction on the surface. It is split into F (bonded to the surface's Zr) and H (bonded to the surface's O). Within the adsorbate 1 F–H bond opened. Within the slab 1 Zr–O bond opened.", "structure_from": "r²SCAN+rVV10 in our DFT code relaxed it, after a search with a learned potential. That search was for the whole adsorbate and met this product on the way, so other products may lie lower, and the barrier to it wasn't calculated. In that functional it lies at -1.77 eV from the clean slab and the free adsorbate.", "series": ["Core levels of the products of the adsorption of the hydrides of C, N, O and F on hydroxylated monoclinic ZrO₂(-111), with 4.5 bridging OH per nm², changing the element", "Core levels of the products of the adsorption of the hydrogen halides on hydroxylated monoclinic ZrO₂(-111), with 4.5 bridging OH per nm², changing the halogen", "Core levels of the products of the adsorption of fluorinating gases on hydroxylated monoclinic ZrO₂(-111), with 4.5 bridging OH per nm², changing the gas", "Core levels of the products of the adsorption of HF on hydroxylated crystalline oxides, changing the oxide", "Core levels of the products of the adsorption of HF on monoclinic ZrO₂(-111), changing how the surface is ended"], "slab": "The slab was cut from the bulk crystal, with 3 trilayers, of which the lowest is held. Water was split on it, at places that were sought with the learned potential PET-MAD and ranked in r²SCAN+rVV10. Its back has the same ending, which is held too. Here its cell has 13 H, 78 O, 36 Zr and F in all, on 1.33 nm², which makes 0.75 of the added species per nm². Every OH bridges two Zr, whereas half of those on the like face of HfO₂ are terminal, so the two differ in their sites as well as their cation.", "definition": "A binding energy is the energy that takes one electron out of that atom's core shell, with the other electrons relaxed and the nuclei held, as in the main line of an X-ray photoelectron spectrum (XPS). It counts from the clean face's vacuum level, with the substrate's own lines held where they are on the clean face, as spectra are aligned in practice. A measured spectrum counts from the sample's Fermi level, and so lies several eV lower, so it's the distances between the lines here, the substrate's included, that compare with one. A shift is this line less the other, so that a positive one is a higher binding energy. Its initial-state part is the change in the depth of the shell's Kohn–Sham level without a hole, and its final-state part is the rest, which is negative where the hole is better screened. Satellites, multiplets and vibrations are left out.", "method": "Plane-wave PAW DFT in VASP 6.6.1, in r²SCAN, HSE06 and PBEsol, all on that one structure, with a cutoff of 450 eV, real-space projectors, Gaussian smearing of 0.05 eV, the Γ point, and the Coulomb kernel cut off across the vacuum. The PAW files are H, O, Zr_sv and F. Each energy is the difference of two self-consistent total energies, with and without the hole (ΔSCF). The hole is spherical and has no spin, and the rest of the core is frozen. The runs have no spin. The electron leaves the slab. Our own classical correction turns the thin slab, with a hole in every cell, into a thick solid with one hole. It treats the hole as a charge in a layered dielectric (after Komsa and Pasquarello, Phys. Rev. Lett. 110, 095505, 2013), whose permittivity is the slab's own answer to a field in r²SCAN. With a hole the bands' fillings are held, with few or no empty bands, so VASP's warnings of too few bands and of their order are expected. The energy is minimised until a step gains under 3 meV, or for at most 16 steps (twice, if those still gain over 30), in PBEsol from the ground state's orbitals, and then in each other functional from the last one's. That aims at the state which grows out of the ground state, though where the hole pulls an empty level down, electrons can drift into it. Charges are Bader's, from critic2, and count the hole's own. They're only a rough guide to a shift, since a hole makes its atom's basin swell, and the border between two atoms of one element moves easily. So a species' gain of Bader electrons overstates what the hole draws from the slab, most of all where its atom is bonded to the surface. A bond here is a distance within about 0.4 Å of the sum of two covalent radii.", "scale": "The calculation gives only differences, so each functional is made to match one measured line of each element, which no shift depends on: F 1s at 694.31 eV in HF gas (as given by Beach, 1985); Zr 3d5/2 at 178.8 eV from the Fermi level in zirconium (as given by the X-Ray Data Booklet), with HSE06 made to match r²SCAN on ZrCl4 gas instead; O 1s at 539.9 eV in H2O gas (as given by Ozaki et al., 2016). ", "known_errors": "Our lab check was on OH, water and small molecules on oxides, half of them on TiO₂. r²SCAN missed 14 measured shifts between two lines of one element in one sample by 0.30 eV on average, or 11% of their mean size (HSE06 by 0.31 eV and PBEsol by 0.29 eV), and by 1.1 at most, and had the right sign in 14 of the 14 of 0.2 eV or more. It missed 4 distances between lines of unlike elements by 0.34 eV on average, or 0.16% (HSE06 by 0.26 eV and PBEsol by 0.53 eV), and by 0.5 at most. That met our own marks. It had no case like this one, with such a species on this sort of substrate, so these values' errors may be larger. A transition metal's own line in a compound is less sure: r²SCAN missed 6 measured shifts of Ti, Cr, Fe and Co between gases by 0.45 eV on average, or 18% (HSE06 by 0.30 eV). The scale of Zr is set in a metallic crystal, and carries over to other materials less well. On such scales r²SCAN's binding energies of gases were off from measurements by -0.1 to +0.1 eV for Sn, -1.2 to -0.3 eV for Ti, -1.1 to -0.3 eV for Cr, +0.3 to +0.4 eV for Fe and +0.2 to +0.9 eV for Co (at most 0.3%), and no other element was tested. A distance between such a line and another element's has that error too, and shifts between like compounds should be surer. On the molecules by which we chose the PAW files, r²SCAN's shifts differed on average from those of all-electron PySCF, whose whole core relaxes, by 0.03 eV for F (3%; 8 molecules; 0.01 eV in the final-state part alone), 0.05 eV for Zr (2%; 4 molecules; 0.05 eV in the final-state part alone) and 0.03 eV for O (2%; 8 molecules; 0.05 eV in the final-state part alone). In tests on a few insulators and semiconductors, a line moved by 0.03 eV on average and 0.16 at most with the holes twice as far apart, at the same coverage (21 holes, in PBEsol); by 0.03 eV on average and 0.10 at most with a thicker slab (9 holes, in PBEsol); by 0.01 eV on average and 0.08 at most with a finer k-mesh (15 holes, in PBEsol); by 0.03 eV on average and 0.13 at most with a cutoff of 600 eV and exact projectors (9 holes, in r²SCAN). Between our thin slabs of one compound, the distance of the substrate's own lines from each other varies by up to about 0.4 eV (0.7 in SrTiO₃). No shift of a surface species from a free molecule was checked against measurements, and such a one also has the error of the face's vacuum level. The lines are for this coverage, and include the field of the species in the other cells. In three PBEsol tests outside metals, a quarter of the coverage moved a line by 0.14 to 0.37 eV, or 14 to 27% of the species' change to the vacuum level. A line also depends on its structure: bonds 0.02 Å shorter moved one molecule's Hf 4f by 0.22 eV.", "substrate": {"about": "Its own lines are of a hole on one atom near the clean slab's middle, which is only 5 Å under its outermost atoms, moved by their initial-state shifts to the mean of that element's atoms there.", "binding_energy_eV": {"Zr 3d5/2": {"r²SCAN": 186.1, "HSE06": 186.12, "PBEsol": 185.78}, "O 1s": {"r²SCAN": 534.66, "HSE06": 534.63, "PBEsol": 534.83}}, "standard_deviation_of_those_atoms'_levels_in_r²SCAN_eV": {"Zr": 0.05, "O": 0.22}, "electronic_permittivity_in_the_slab's_middle_in_r²SCAN": 4.9, "change_of_the_vacuum_level_from_the_clean_face's_in_r²SCAN_eV": 0.09}, "lines": [{"line": "F 1s", "atom": "F1", "which_is": "F, bonded to Zr of the surface", "atoms_like_it_with_itself": 1, "bond_lengths_ang": {"surface Zr": [2.03]}, "hydrogen_bonds": ["accepted from O, 1.66 Å from the H"], "height_over_the_clean_face's_outermost_heavy_atom_ang": 0.4, "binding_energy_eV": {"r²SCAN": 688.84, "HSE06": 688.76, "PBEsol": 688.88}, "shifts": [{"from": "free HF's F bonded to H", "eV": {"r²SCAN": -5.47, "HSE06": -5.55, "PBEsol": -5.43}, "initial-state_part_in_r²SCAN_eV": -1.7, "final-state_part_in_r²SCAN_eV": -3.77}], "in_r²SCAN": {"bader_charge_without_and_with_the_hole_e": [-0.77, -0.01], "species'_gain_of_bader_electrons_with_the_hole": 0.24, "correction_for_the_hole's_images_already_included_eV": 2.38}}, {"line": "Zr 3d5/2", "atom": "Zr2", "which_is": "surface Zr bonded to 6 O, and to F of the species", "atoms_like_it_with_itself": 1, "bond_lengths_ang": {"O": [2.09, 2.12, 2.15, 2.2, 2.21, 2.32], "species F": [2.03]}, "height_over_the_clean_face's_outermost_heavy_atom_ang": -1.7, "binding_energy_eV": {"r²SCAN": 186.27, "HSE06": 186.3, "PBEsol": 185.95}, "shifts": [{"from": "the substrate's own line", "eV": {"r²SCAN": 0.16, "HSE06": 0.17, "PBEsol": 0.17}, "initial-state_part_in_r²SCAN_eV": -0.03, "final-state_part_in_r²SCAN_eV": 0.19}], "in_r²SCAN": {"bader_charge_without_and_with_the_hole_e": [2.68, 2.74], "correction_for_the_hole's_images_already_included_eV": 2.17}}, {"line": "O 1s", "atom": "O3", "which_is": "surface O bonded to 2 H and Zr", "atoms_like_it_with_itself": 1, "bond_lengths_ang": {"H": [0.97, 0.99], "Zr": [2.32]}, "hydrogen_bonds": ["donated to F, 1.66 Å from the H"], "height_over_the_clean_face's_outermost_heavy_atom_ang": 0.9, "binding_energy_eV": {"r²SCAN": 538.35, "HSE06": 538.37, "PBEsol": 538.25}, "shifts": [{"from": "the substrate's own line", "eV": {"r²SCAN": 3.69, "HSE06": 3.74, "PBEsol": 3.42}, "initial-state_part_in_r²SCAN_eV": 1.59, "final-state_part_in_r²SCAN_eV": 2.1}], "in_r²SCAN": {"bader_charge_without_and_with_the_hole_e": [-1.34, -0.86], "correction_for_the_hole's_images_already_included_eV": 2.49}}], "agreement_of_the_functionals": {"shifts_whose_sign_they_agree_on": 3, "shifts_whose_sign_they_disagree_on": 0, "their_mean_span": "0.15 eV, or 5% of the shifts' mean size"}, "clean_face's_top_atoms'_binding_energies_in_r²SCAN_eV": ["O bonded to H and 2 Zr, 0.0 Å deep: 535.68", "O bonded to H and 2 Zr, 0.3 Å deep: 536.22", "Zr bonded to 7 O, 1.2 Å deep: 186.55", "O bonded to 3 Zr, 1.2 Å deep: 534.07", "Zr bonded to 6 O, 1.7 Å deep: 185.88", "O bonded to 4 Zr, 2.6 Å deep: 534.58", "Zr bonded to 7 O, 2.0 Å deep: 186.24", "O bonded to 3 Zr, 1.8 Å deep: 534.34", "O bonded to 3 Zr, 2.8 Å deep: 534.17"], "structure": {"about": "In Å, with z along the outward normal. The atoms with lines are numbered, and the rest of the species and the slab's nearest atoms follow.", "cell_ang": [[11.97, 0.0, 0.0], [-4.981, 11.115, 0.0], [0.0, 0.0, 22.0]], "atoms": ["F1 0.00 0.00 0.00", "Zr2 0.00 -0.10 -2.03", "O3 2.18 1.33 0.52", "H 1.77 2.20 0.66", "H 1.43 0.69 0.50", "O -1.98 -0.70 -1.78", "O 0.39 -2.07 -2.70", "O -1.12 1.74 -2.00", "O 1.25 1.51 -2.87", "O 2.10 -0.54 -1.50", "O -0.41 -0.13 -4.30", "Zr 3.03 1.45 -1.63", "O 1.92 3.34 -1.25", "H -1.14 -2.58 -0.10", "O 4.73 0.41 -0.67", "H 5.20 0.90 0.00", "Zr -3.12 1.13 -2.02", "Zr 0.72 -1.96 -4.81", "Zr 0.11 3.36 -2.33", "Zr 2.53 -2.52 -2.00", "O 4.46 3.07 -1.54", "Zr 0.91 1.42 -5.11", "O 2.04 -0.39 -4.95"]}, "run_times": ["the ground state of a slab in VASP, in PBEsol and then r²SCAN and then HSE06, with its answer to a field (128 atoms): 4,156 s on 16 vCPUs (AMD EPYC).", "a core hole of a slab in VASP, in PBEsol and then r²SCAN and then HSE06, 3 runs (128 atoms): 1,877 to 2,529 s each on 16 vCPUs (AMD EPYC)."]}